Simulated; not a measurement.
{"formula": "PdS2", "space_group": "Pbca", "property": "point defect", "of": {"defect": "F on S's site"}, "method": {"name": "r²SCAN+rVV10 supercell at one k-point, searched from several starting structures in PBEsol, corrected for its size, and set against HSE06's band edges", "program": "VASP 6.6.1, with our DFT code for the band edges and the permittivity, and pydefect 0.10.1 for the correction", "known_error": "Twenty donors' levels were 0.15 eV from measured ones on average, but the seven deeper than 0.1 eV were 0.4 off and the worst 1.4; formation energies were 0.5 eV off for Schottky and Frenkel pairs, nearly all in halides, and a like calculation of neutral oxygen vacancies was 0.8 eV off; those tests had no host whose gap r²SCAN closes."}, "notes": ["This method can miss carriers that trap themselves on low-spin Co in its oxides, so it may miss one on Pd here, and a shallow level may in truth be deep.", "F₂ is taken as no richer than at 1000 K and 1 bar, and all else is at 0 K."], "caution": "Some of these results are doubtful; see the notes after them.", "structure": {"cell": {"a": 5.479, "b": 5.562, "c": 7.511}, "sites": [["Pd", "4a", 0, 0, 0], ["S", "8c", 0.1049, 0.1104, 0.4175]], "relaxed_in": "r²SCAN+rVV10", "starting_structure": "a measured one from the Crystallography Open Database"}, "values": {"host_band_gap_eV": 0.86, "stable_charges": null, "transition_levels": [{"charges": "0/-1", "above_valence_band_eV": null, "below_conduction_band_eV": null}], "formation_energy_with_fermi_level_at_valence_band_top_eV": {"0": null, "-1": 1.77, "-2": 3.17}, "formation_energy_with_fermi_level_in_mid_gap_eV": null, "growth_for_these_energies": {"favours_the_defect": "most", "chemical_potentials_from_elements_at_0_K_eV": {"F": -2.27, "S": -0.09}, "in_equilibrium_with": ["solid PdS from the Materials Project", "solid SF₆ from the Materials Project"]}}, "ground_state": {"method": "r²SCAN+rVV10", "program": "our DFT code", "energy_above_hull_meV_per_atom": 0, "magnetic_order": "none"}, "notes_on_the_results": {"notes": ["Charges from +1 to −3 were calculated, in a supercell of 48 atoms whose images lie 10.8 Å apart. There, at one mean-value k-point, away from Γ, VASP relaxed 16 defect structures with PBEsol, and then, with r²SCAN+rVV10, the best at each charge that the defect held. A relaxation stops, often at its first step in the second functional, once it is predicted to gain under 4 meV more in the first or 8 meV in the second, and that gain is counted. One that runs out of steps may have up to 50 meV left. The size correction (after Kumagai and Oba) uses a static permittivity of 6.8 to 16.5 by axis. That permittivity may not be converged.", "Aligned by the mean electrostatic potential, HSE06's valence-band top lies 0.53 eV below r²SCAN+rVV10's, and its conduction-band bottom 0.26 eV above r²SCAN+rVV10's, whose gap is 0.07 eV with the supercell's settings. Unless it is said below, a deep level stays put while those edges move, so its depth changes by that edge's shift.", "At a charge of −1, it has 2 Pd at 2.12 to 2.14 Å, where S had 1 S at 2.09 Å and 2 Pd at 2.33 Å, and lies 0.6 Å off the site.", "By a count of its electrons it could be a donor, but no run at a positive charge gave a state that is counted. r²SCAN's valence band lies above HSE06's, and may cover a donor level. So any level near that band may be wrong, and a positive charge may be stable. The hole at a charge of 0 may then be deep, so that charge's energy and levels aren't settled. That charge may be the lowest in mid-gap, so the energy there isn't settled.", "These numbers aren't settled, and are only for information. The charges that came out stable are 0 and −1. With the Fermi level at the valence-band top, the formation energy came out at 1.71 eV at a charge of 0. Counted from the valence-band top, the runs put the level (0/−1) at 0.06 eV. In mid-gap the formation energy came out at 1.34 eV.", "With the Fermi level at the valence-band top, the formation energy is 4.63 eV at a charge of −3. By these runs that charge is never stable, and in a larger cell the defect may not keep it.", "At a charge of −2, where it isn't stable, the last carriers may be the band's own, which only so small a cell holds near the defect. Only the nearest neighbours are listed, so longer bonds may be left out.", "The remaining notes are on the crystal's structure and ground state.", "Learned potentials relaxed some other structures of this formula and put them higher, and DFT didn't calculate them, so one may still be lower.", "In r²SCAN+rVV10, a gap as narrow as this crystal's is often half the real one, or less."]}, "run_times": {"this_property": ["Our DFT code, r²SCAN single point, 2 runs (12 atoms): 6 s (36 k-points) and 14 s (200 k-points) on 4 vCPUs (Intel Xeon).", "Our DFT code, r²SCAN single point with band energies, 3 runs (12 atoms, 96 k-points): from 10 s (bands at 4 k-points) to 24 s (bands at 117 k-points) on 4 vCPUs (Intel Xeon 6975P-C), summing to 47 s.", "Our DFT code, r²SCAN single point with band energies (12 atoms, 96 k-points, bands at 16 k-points): 3 s on one H100 GPU.", "Our DFT code, HSE06 single point with band energies (12 atoms, 64 k-points, bands at 4 k-points): 50 s on 16 vCPUs (AMD EPYC).", "Our DFT code, HSE06 single point (12 atoms, 64 k-points): 26 s on 16 vCPUs (AMD EPYC).", "Our DFT code, r²SCAN DFPT Γ-point phonons, permittivity and Born charges with their ground state (12 atoms, 96 k-points, further k-points of its own for the field's response): 5 s on one H100 GPU.", "pydefect, finite-size charge corrections, 17 runs: 2 s each on 4 vCPUs, summing to 34 s.", "Its runs, timed or not, include those on the perfect crystal, and any on an element, but not those behind its hull of competing phases."]}}